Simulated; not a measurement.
{"material": "CuAu(101) on N-ended TaN(10−12) (tungsten carbide structure)", "family": "metal films on conducting carbides and nitrides", "design": {"metal": "CuAu(101)", "substrate": "theta-TaN(10-12):N"}, "interface": "CuAu(101) on N-ended TaN(10−12) (tungsten carbide structure)", "metal_structure": "L1₀", "model": "A clean film on a clean face, at 0 K. It is strained to a common cell with at least six of its atoms to a layer, and never to a smaller one or a multiple of that, even where the two lattices match, so it usually meets the face at many different sites. The work of adhesion is the work to part them, or twice the metal's surface energy if that is less. The contact angle follows from it by the Young–Dupré equation.", "method": "r²SCAN+rVV10 with PAW at 450 eV, in the DFT code. The learned potential PET-MAD searched for the face's reconstruction and the film's placing, and DFT relaxed the lowest that it found, with the ceramic's lower half held and the film's outer layers rigid. There is no dipole correction. Each material's crystal and surface energy, and an insulator's band edges, were calculated once beforehand, and aren't among this design's timed runs.", "check_against_measurements": {"summary": "The work of adhesion was compared with published wetting, mostly read at second hand (Samsonov 1980, Xiao 1996, Nicholas 1998, Frage 2002, and others). Nearly all is of liquid drops, whose works were divided by 0.78, the median ratio of the liquids' measured tensions to the calculated surface energies. Only six pairs on these crystals were scored, too few for a verdict. Changes between Ag, Cu, Co and Ni on TiN were 0.89 J/m² off, against 1.68 for predicting none. The one change of substrate was 2.7 J/m² off, against a single doubtful angle for Co on ZrN, so the least change is supported only for a change of metal. On TiN and TiC, Ag, Cu, Co and Sn came out 0.5 to 1.2 J/m² too high. Pairs that reacted in the laboratory or were disputed were left out, though some are allowed here, such as Co on TiC. The angle was not scored, and the height is unchecked. Those six are all on the rock salt structure. Two that were found later, Cu on Mo₂C and Ag on Ti₂SnC, were missed by 0.1 and 0.2 J/m². The second was calculated to wet fully, so its value is just twice silver's surface energy. The other structures are unchecked, as are films of Sb, Bi and compounds.", "properties": {"work of adhesion": {"bar": "missed, with an error in a change of 1.30 J/m² where at most 0.45 was allowed, on 4 independent changes where 8 were needed", "least_change_taken_as_resolved": "1.5 J/m²"}}}, "warnings": ["This face's ending names its highest atoms, or an ionic crystal's highest cation, which needn't make up its whole outer plane.", "The film is perfectly ordered, and none of its elements is let gather at a face. Its contact angle is only formal."], "work_of_adhesion_J_per_m2": 1.55, "work_to_part_J_per_m2": 1.55, "work_to_part_before_sides_relax_J_per_m2": 2.0, "work_to_part_by_PET_MAD_J_per_m2": 1.12, "given_back_as_sides_relax_J_per_m2": {"film": 0.14, "ceramic": 0.32}, "contact_angle_degrees": 84, "metal_surface_energy_J_per_m2": 1.41, "ceramic_surface_energy_mean_of_both_faces_J_per_m2": 3.75, "first_layer_above_highest_ceramic_atom_angstrom": 1.87, "first_layer_to_nearest_ceramic_atom": {"Au–N": {"least_angstrom": 2.26, "mean_angstrom": 2.74, "film_atoms": 4, "film_atoms_near_the_least": 1, "near_means_within_angstrom": 0.35}, "Au–Ta": {"least_angstrom": 2.77, "mean_angstrom": 3.31, "film_atoms": 4, "film_atoms_near_the_least": 2, "near_means_within_angstrom": 0.35}, "Cu–N": {"least_angstrom": 1.96, "mean_angstrom": 2.45, "film_atoms": 4, "film_atoms_near_the_least": 2, "near_means_within_angstrom": 0.35}, "Cu–Ta": {"least_angstrom": 2.8, "mean_angstrom": 2.93, "film_atoms": 4, "film_atoms_near_the_least": 4, "near_means_within_angstrom": 0.35}}, "in_the_top_angstrom_of_a_cell_of_the_bare_face": "1 N and 1 Ta", "area_angstrom2": 51.3, "film_principal_strains": [0.0254, -0.0312], "angle_as_laid_between_film_shortest_in_plane_bond_and_face_shortest_repeat_degrees": 33.6, "k_mesh": [4, 3, 1], "crystals": ["TaN is indexed in P-6m2, with a = 2.930 Å, c = 2.880 Å, as DFT relaxed it. It started from the Crystallography Open Database's entry 1538016, which PET-MAD relaxed first.", "CuAu is indexed in P4/mmm, with a = 2.845 Å, c = 3.533 Å, as DFT relaxed it. It started from the Crystallography Open Database's entry 9004223, which PET-MAD relaxed first."], "structure_relaxed_by_PET_MAD": {"cell_angstrom": [[5.214, 2.618, 0.0], [-3.944, 7.855, 0.0], [0.0, 0.0, 27.657]], "elements": ["N", "N", "N", "Ta", "Ta", "Ta", "N", "N", "N", "Ta", "Ta", "Ta", "N", "N", "N", "Ta", "Ta", "Ta", "N", "N", "N", "Ta", "Ta", "Ta", "N", "N", "N", "Ta", "Ta", "Ta", "N", "N", "N", "Ta", "Ta", "Ta", "N", "N", "N", "Ta", "Ta", "Ta", "Cu", "Cu", "Cu", "Cu", "Au", "Au", "Au", "Au", "Cu", "Cu", "Cu", "Cu", "Au", "Au", "Au", "Au", "Cu", "Cu", "Cu", "Cu", "Au", "Au", "Au", "Au", "Cu", "Cu", "Cu", "Cu", "Au", "Au", "Au", "Au"], "positions_angstrom": [[2.966, 6.367, 13.551], [4.345, 3.826, 13.518], [1.614, 9.055, 13.547], [1.178, 7.15, 12.942], [2.497, 4.509, 12.918], [3.79, 1.934, 12.92], [0.645, 3.606, 12.342], [1.963, 0.983, 12.342], [-0.663, 6.225, 12.34], [-1.259, 4.287, 11.754], [0.068, 1.676, 11.736], [-2.574, 6.906, 11.754], [1.948, 5.898, 11.213], [3.262, 3.277, 11.211], [0.635, 8.512, 11.213], [0.027, 6.571, 10.377], [1.341, 3.956, 10.372], [2.659, 1.331, 10.372], [-0.618, 2.971, 9.996], [0.699, 0.348, 9.996], [-1.932, 5.586, 9.998], [2.674, 6.26, 9.161], [3.988, 3.642, 9.161], [1.359, 8.878, 9.161], [0.733, 5.286, 8.696], [2.048, 2.667, 8.696], [-0.582, 7.904, 8.696], [-1.216, 5.946, 7.897], [0.098, 3.328, 7.897], [1.413, 0.71, 7.897], [3.369, 4.969, 7.48], [0.74, 10.206, 7.48], [2.054, 7.588, 7.48], [1.409, 5.625, 6.587], [2.724, 3.007, 6.587], [0.094, 8.243, 6.587], [-0.56, 4.637, 6.297], [0.755, 2.019, 6.297], [-1.874, 7.255, 6.297], [-2.522, 5.289, 5.5], [-1.208, 2.67, 5.5], [-3.837, 7.907, 5.5], [1.114, 9.488, 15.415], [-0.939, 13.538, 15.416], [-1.462, 8.274, 15.265], [-3.421, 12.216, 15.236], [-1.288, 10.818, 15.444], [-3.274, 14.748, 15.639], [1.398, 12.173, 15.527], [-0.506, 16.114, 15.651], [0.106, 11.452, 17.722], [-1.86, 15.382, 17.786], [-2.506, 10.138, 17.724], [-4.479, 14.073, 17.847], [-0.202, 8.848, 17.675], [-2.158, 12.738, 17.666], [2.408, 10.162, 17.641], [0.454, 14.059, 17.633], [1.235, 9.212, 19.941], [-0.737, 13.14, 19.941], [-1.372, 7.903, 19.941], [-3.344, 11.83, 19.941], [-1.055, 10.521, 19.942], [-3.027, 14.449, 19.942], [1.552, 11.83, 19.942], [-0.42, 15.758, 19.942], [0.459, 10.757, 22.157], [-1.513, 14.685, 22.157], [-2.148, 9.448, 22.157], [-4.12, 13.376, 22.157], [0.141, 8.139, 22.158], [-1.831, 12.067, 22.158], [2.748, 9.448, 22.158], [0.776, 13.376, 22.158]]}, "structure_relaxed_by_DFT": {"cell_angstrom": [[5.214, 2.618, 0.0], [-3.944, 7.855, 0.0], [0.0, 0.0, 27.657]], "elements": ["N", "N", "N", "Ta", "Ta", "Ta", "N", "N", "N", "Ta", "Ta", "Ta", "N", "N", "N", "Ta", "Ta", "Ta", "N", "N", "N", "Ta", "Ta", "Ta", "N", "N", "N", "Ta", "Ta", "Ta", "N", "N", "N", "Ta", "Ta", "Ta", "N", "N", "N", "Ta", "Ta", "Ta", "Cu", "Cu", "Cu", "Cu", "Au", "Au", "Au", "Au", "Cu", "Cu", "Cu", "Cu", "Au", "Au", "Au", "Au", "Cu", "Cu", "Cu", "Cu", "Au", "Au", "Au", "Au", "Cu", "Cu", "Cu", "Cu", "Au", "Au", "Au", "Au"], "positions_angstrom": [[2.918, 6.347, 13.558], [4.319, 3.81, 13.517], [1.572, 9.021, 13.56], [1.196, 7.157, 12.9], [2.524, 4.518, 12.926], [3.814, 1.945, 12.928], [0.669, 3.615, 12.346], [1.983, 0.997, 12.346], [-0.645, 6.233, 12.333], [-1.243, 4.3, 11.733], [0.084, 1.681, 11.722], [-2.553, 6.91, 11.733], [1.959, 5.906, 11.188], [3.275, 3.284, 11.192], [0.648, 8.517, 11.189], [0.037, 6.576, 10.366], [1.349, 3.962, 10.373], [2.67, 1.334, 10.373], [-0.603, 2.981, 10.002], [0.716, 0.354, 10.002], [-1.918, 5.594, 10.002], [2.674, 6.26, 9.161], [3.988, 3.642, 9.161], [1.359, 8.878, 9.161], [0.733, 5.286, 8.696], [2.048, 2.667, 8.696], [-0.582, 7.904, 8.696], [-1.216, 5.946, 7.897], [0.098, 3.328, 7.897], [1.413, 0.71, 7.897], [3.369, 4.969, 7.48], [0.74, 10.206, 7.48], [2.054, 7.588, 7.48], [1.409, 5.625, 6.587], [2.724, 3.007, 6.587], [0.094, 8.243, 6.587], [-0.56, 4.637, 6.297], [0.755, 2.019, 6.297], [-1.874, 7.255, 6.297], [-2.522, 5.289, 5.5], [-1.208, 2.67, 5.5], [-3.837, 7.907, 5.5], [1.121, 9.468, 15.414], [-0.949, 13.569, 15.417], [-1.51, 8.26, 15.198], [-3.472, 12.193, 15.191], [-1.321, 10.811, 15.448], [-3.296, 14.742, 15.598], [1.355, 12.162, 15.495], [-0.515, 16.129, 15.663], [0.061, 11.505, 17.7], [-1.919, 15.433, 17.753], [-2.558, 10.186, 17.694], [-4.514, 14.145, 17.826], [-0.253, 8.902, 17.611], [-2.202, 12.777, 17.617], [2.361, 10.207, 17.605], [0.41, 14.101, 17.607], [1.233, 9.183, 19.886], [-0.739, 13.11, 19.886], [-1.374, 7.874, 19.886], [-3.346, 11.801, 19.886], [-1.056, 10.492, 19.886], [-3.028, 14.419, 19.886], [1.551, 11.801, 19.886], [-0.421, 15.728, 19.886], [0.457, 10.728, 22.102], [-1.515, 14.655, 22.102], [-2.15, 9.419, 22.102], [-4.122, 13.346, 22.102], [0.14, 8.11, 22.102], [-1.832, 12.037, 22.102], [2.747, 9.419, 22.102], [0.775, 13.346, 22.102]]}, "run_times": ["search of a film's placings with PET-MAD (74 atoms): 91 s on 16 vCPUs (AMD EPYC).", "r²SCAN+rVV10 relaxation of a slab, 5 runs (32 to 74 atoms): 24 to 156 s each on 16 vCPUs (AMD EPYC)."]}